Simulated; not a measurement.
{"formula": "K2AgP", "space_group": "Cmcm", "property": "dielectric response", "method": {"name": "r²SCAN perturbation theory for the field, and r²SCAN+rVV10 finite displacements for the vibrations, at 0 K", "program": "dft", "known_error": "In our tests against measurements, in r²SCAN, electronic permittivities over 5, in transition metals' compounds, were typically 16% too high (12 crystals), and static ones under 20 in those compounds were 13% off (10, mostly measured at room temperature)."}, "notes": ["In our tests on crystals that have gaps under 1.5 eV and no Pb or Bi, the electronic permittivity was up to 40% off.", "The indices and the reflectance, at normal incidence, hold well below the gap and above the vibrations, and the polarisability is by Clausius and Mossotti's relation. A single permittivity is a mean over directions, and the single index and the reflectance follow from the mean electronic permittivity. The principal indices are listed lowest first, and the birefringence is their spread.", "Tensors have x along a and y in the plane of a and b, and a Born tensor is that of the atom at its site's listed position, with a row for each direction of the field.", "The listed frequencies are harmonic, at Γ and transverse, with each degenerate set given once. Stability away from Γ wasn't calculated.", "The remaining notes are on the crystal's structure and ground state.", "The gap in r²SCAN+rVV10 is typically 20 to 30% too narrow, by our tests."], "structure": {"cell": {"a": 9.729, "b": 7.679, "c": 5.873}, "sites": [["K", "8g", 0.1704, 0.3605, 0.25], ["Ag", "4a", 0, 0, 0], ["P", "4c", 0, 0.7458, 0.25]], "relaxed_in": "r²SCAN+rVV10", "starting_structure": "a measured one from the Crystallography Open Database"}, "values": {"static_permittivity": 10.2, "electronic_permittivity": 5.96, "ionic_permittivity": 4.2, "refractive_index": 2.44, "principal_refractive_indices": [2.132, 2.427, 2.726], "birefringence": 0.593, "reflectance_below_the_gap": 0.175, "electronic_polarisability_Å3_per_formula_unit": 16.3, "static_permittivity_tensor": [[7.39, 0, 0], [0, 10.8, 0], [0, 0, 12.3]], "electronic_permittivity_tensor": [[4.55, 0, 0], [0, 5.89, 0], [0, 0, 7.43]], "born_charges_e": [{"site": "K", "mean": 1.07, "tensor": [[1.13, 0.1, 0], [0.23, 1.11, 0], [0, 0, 0.98]]}, {"site": "Ag", "mean": 0.14, "tensor": [[-0.63, 0, 0], [0, 0.48, -0.65], [0, -1.32, 0.57]]}, {"site": "P", "mean": -2.28, "tensor": [[-1.62, 0, 0], [0, -2.7, 0], [0, 0, -2.53]]}], "infrared_active_frequencies_cm-1": [83, 90, 90, 104, 116, 121, 137, 182, 252, 301], "permittivity_that_each_adds": [0.71, 0.39, 0.21, 0.84, 0.42, 0.17, 0.03, 0.56, 0.52, 0.34], "other_optical_frequencies_cm-1": [72, 82, 95, 99, 104, 110, 137, 152, 162, 230, 294], "highest_polar_longitudinal_frequency_cm-1": 328}, "ground_state": {"method": "r²SCAN+rVV10", "program": "dft", "energy_above_hull_meV_per_atom": 0, "magnetic_order": "none"}, "notes_on_the_results": {"notes": ["Of the 4.20 that the ions add to the mean permittivity, 0.84 comes from the vibration at 104 cm⁻¹ (kinetic energy 60% K and 38% Ag), 0.71 from that at 83 cm⁻¹ (52% K and 48% Ag) and 0.56 from that at 182 cm⁻¹ (79% P and 19% K). The polar vibrations' mean frequency, weighted by what each adds and taken over inverse squares, is 113 cm⁻¹.", "The lowest optical vibration's kinetic energy is 100% Ag, and the highest one's 70% P and 29% Ag.", "The structure's symmetry forbids piezoelectricity."]}, "run_times": {"this_property": ["r²SCAN+rVV10 finite-difference Γ-point phonons with their ground state (8 atoms, 72 k-points): 37 s on 16 vCPUs (AMD EPYC).", "r²SCAN DFPT permittivity and Born charges with their ground state (8 atoms, 72 k-points, further k-points of its own for the field's response): 33 s on 16 vCPUs (AMD EPYC).", "Together these used 19 vCPU-minutes."]}}